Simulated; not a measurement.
{"title": "La dissolved in Os", "series": ["Guests in Os, on the host's site", "La in elemental metals, on the host's site"], "method": "Plane-wave PAW DFT in our DFT code, in a neutral periodic cell of the ideal crystal, of fixed size, at 0 K, with no zero-point energy or spin–orbit coupling. The learned potential PET-OMat-S 1.0 proposed starting structures, and gives none of the values. r²SCAN relaxed them with quicker settings: a 3×3×2 k-mesh, a smearing of 0.2 eV, coarser grids, larger cores for a host's late metals, and plane waves that fade out around 390 eV. r²SCAN's energies are single points at those structures, on a 6×6×5 mesh (interpolated from a coarser one) with that cutoff at 570 eV and a search for lower electronic and magnetic states, and are extrapolated from a smearing of 0.1 eV to none. PBEsol, RPBE and optB86b-vdW gave single points on the coarse mesh, with spin only where r²SCAN has moments and with those structures stretched to each one's own lattice, and take r²SCAN's correction for the mesh.", "definitions": "A solution energy is that of putting one guest atom in the crystal, and is positive where that costs energy. The guest comes from double hexagonal close-packed La. A removed host atom joins the host. A relaxation volume is by how much the defect would swell the crystal at a fixed shape (which the bulk modulus also assumes), from the cell's pressure. The strain energy is roughly what that swelling would take off the solution energy, and hasn't been taken off. A route's highest saddle includes the making of any vacancy, and so is its activation energy in equilibrium, along its easiest direction. Routes and sites that aren't listed aren't compared, and may be lower.", "known_errors": "These solution energies haven't been checked against measurements. In metals, solutes' activation energies by vacancies were on average 6% off the measured ones, and their differences 74%. That misses our mark for the differences. In tests, a final mesh 1.6 times as dense moved 9 solution energies by 0.03 eV on average (0.9% of their size, and 0.06 eV at most). Cells of twice the size moved 15 solution energies by 0.05 eV on average (1.4% of their size, and 0.19 eV at most). VASP in our DFT code's place moved 9 solution energies by 0.01 eV on average (0.3% of their size, and 0.03 eV at most).", "doubts": ["Some of these results are doubtful; see the notes after them."], "host": {"name": "Os", "structure": "hexagonal close-packed", "space_group": "P6_3/mmc (194)", "r²SCAN lattice constants, Å": [2.738, 2.738, 4.318], "r²SCAN bulk modulus, GPa": 427, "supercell": "96 sites, at least 10.95 Å from their images"}, "sites": {"on the Os site": {"solution energy, eV": {"r²SCAN": 4.86, "PBEsol": 4.55, "RPBE": 4.56, "optB86b-vdW": 4.29}, "agreement": "r²SCAN, PBEsol, RPBE and optB86b-vdW put it from 4.29 to 4.86 eV, a spread of 12% of r²SCAN's value.", "in r²SCAN": {"guest's nearest atoms' distances, Å": {"Os": [2.77, 2.77, 2.77, 2.77, 2.77, 2.77, 2.84, 2.84, 2.84, 2.84, 2.85, 2.85]}, "guest's Bader charge, e": 1.0, "guest's Bader volume, Å³": 14.8, "guest's moment, μB": 0.0, "relaxation volume, Å³": 11.5, "those distances in the perfect crystal, Å": {"Os": [2.68, 2.68, 2.68, 2.68, 2.68, 2.68, 2.74, 2.74, 2.74, 2.74, 2.74, 2.74]}, "guest's distance from the site, Å": 0.0, "largest move of a host atom, Å": 0.11, "strain energy of the fixed cell, eV": 0.13, "atoms around the guest (x y z from it, Å)": "Os -1.42 -0.82 -2.23; Os 0.00 1.64 2.23; Os 0.00 1.64 -2.23; Os -1.42 -0.82 2.23; Os 1.42 -0.82 -2.23; Os 1.42 -0.82 2.23; Os -1.42 2.46 0.00; Os -2.84 0.00 0.00; Os 1.42 2.46 0.00; Os -1.42 -2.46 0.00; Os 2.84 0.00 0.00; Os 1.42 -2.46 0.00"}}}, "compared": {"each route's highest saddle over the guest on its lowest site, eV": {"by vacancies": {"r²SCAN": 4.63, "PBEsol": 4.99, "RPBE": 4.37, "optB86b-vdW": 4.73}}}, "notes_on_the_results": {"doubts": ["In r²SCAN the guest and a vacancy on the Os sites still attract by 0.21 eV when 4.74 Å apart. If that comes from the cell's size, that site's solution, binding and activation energies are off by up to as much.", "The route by vacancies has doubts, which its own record lists."]}, "run_times": ["r²SCAN relaxation of the perfect supercell, in our DFT code (96 atoms): 90 s on 16 vCPUs (AMD EPYC).", "r²SCAN single points at the full cutoff, on the fine mesh with a search for lower electronic states, and on the coarse mesh, in our DFT code (96 atoms): 1,762 s on 16 vCPUs (AMD EPYC).", "single points in PBEsol, RPBE, optB86b-vdW, in our DFT code (96 atoms): 238 s on 8 vCPUs (AMD EPYC).", "relaxations of a reference crystal or molecule in each functional, in our DFT code, 4 runs (2 to 4 atoms): 12 to 107 s each on 8 vCPUs (AMD EPYC, Intel Xeon).", "a search for single sites' forms with the learned potential PET-OMat-S 1.0, which only proposes structures (96 atoms): 36 s on 4 vCPUs (Intel Xeon).", "r²SCAN relaxations of one site, in our DFT code (96 atoms): 155 s on 8 vCPUs (AMD EPYC 9755).", "r²SCAN single points at the full cutoff, on the fine mesh with a search for lower electronic states, and on the coarse mesh, in our DFT code (96 atoms): 43 s on one H100.", "single points in PBEsol, RPBE, optB86b-vdW, in our DFT code (96 atoms): 16 s on one H100."]}